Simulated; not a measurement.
{"formula": "CsCuRhF6", "space_group": "Imma", "property": "orbital make-up of the electronic states", "method": {"name": "r²SCAN+U (U = 3 eV on Cu), with Löwdin's projections of the states", "program": "our DFT code", "known_error": "In our tests on eleven compounds of Cr to Ni, VASP's U, which acts on other orbitals than our DFT code's, gave the d states 1 to 9 points more of the valence edge, in one made the lowest empty state another band's, and moved the d states' centre up by up to 0.4 eV and the anion's p down by up to 0.6 in the five where those were compared, while another choice of orbitals often changes a share by 10 to 60% of itself."}, "notes": ["Our DFT code projects the states on free atoms' orbitals, made orthogonal by Löwdin's method, and our own script averages over energy, so counts and shares are approximate.", "A shell's centre is the mean energy of the middle 80% of its filled states, over all its element's atoms, and its marks are the means around their 10% and 90% points. Its count includes its share of the bonds, so a formally empty shell has one too.", "What a shell has below the lowest energy that is counted, as in the 2s bands of N, O and F, is left out, so its count can be short.", "Energies are from the valence-band top, and states are counted down to −12 eV, or −17 for Cs 5p. A shell may have gaps between its marks, so its centre is a mean and needn't be a level. Weight in a distant band can pull a mark far out, and the centre too.", "The U lowers the filled states of the shell that it acts on and raises the empty ones, so these figures depend on its size.", "The shares of the highest filled and the lowest empty state are means over any states that are degenerate with them. Those within 0.3 eV can differ, since a flatter band nearby can outweigh that state.", "The rest of the states lies in shells that aren't named, such as most elements' outer s, or in no orbital, as between the atoms. Most metals' empty p shells aren't projected on, so their neighbours' counts and shares take in part of that weight.", "The empty d shell of Cs isn't projected on, so the other atoms' shares take in part of that weight.", "These states are calculated without spin–orbit coupling, which would split Cs 5p.", "The remaining notes are on the crystal's structure and ground state.", "In our tests on five chlorides and bromides, the gap in r²SCAN with a U was up to 1.5 eV too narrow. We have tested no fluoride, whose gap may be several eV too narrow.", "r²SCAN+U can choose the wrong magnetic order, or give one to a crystal that really has none.", "Where Cu is beyond divalent, the gap and the moments can be false: r²SCAN with a U gave both to LaCuO₃, whose films are paramagnetic metals (Wang et al., arXiv:2504.07369, 2025)."], "caution": "The crystal's structure or ground state is in some doubt; see the notes after the results.", "structure": {"cell": {"a": 7.145, "b": 7.381, "c": 10.733}, "sites": [["Cs", "4e", 0, 0.25, 0.6094], ["Cu", "4c", 0.25, 0.25, 0.25], ["Rh", "4a", 0, 0, 0], ["F", "4e", 0, 0.25, 0.3081], ["F", "4e", 0, 0.25, 0.9284], ["F", "16j", 0.2023, 0.0482, 0.1206]], "relaxed_in": "r²SCAN+U (U = 3 eV on Cu)", "starting_structure": "a calculated one from the Materials Project"}, "values": {"filled_shells": {"Cs 5p": {"electrons_per_atom": 6.0, "centre_eV": -6.94, "lower_mark_eV": -7.2, "upper_mark_eV": -5.8}, "Cu 3d": {"electrons_per_atom": 9.1, "centre_eV": -3.98, "lower_mark_eV": -6.4, "upper_mark_eV": -2.0}, "Rh 4d": {"electrons_per_atom": 7.1, "centre_eV": -2.01, "lower_mark_eV": -6.5, "upper_mark_eV": -0.2}, "F 2p": {"electrons_per_atom": 5.6, "centre_eV": -4.45, "lower_mark_eV": -6.6, "upper_mark_eV": -2.4}}, "shares_within_0.3_eV_of_the_valence_band_top_percent": {"Rh 4d": 70, "F 2p": 26, "Cu 3d": 2, "the rest": 2}, "shares_within_0.3_eV_of_the_conduction_band_bottom_percent": {"Cu 3d": 46, "Rh 4d": 32, "F 2p": 16, "the rest": 6}, "shares_of_the_highest_filled_state_percent": {"Rh 4d": 62, "F 2p": 30, "Cu 3d": 7, "the rest": 2}, "shares_of_the_lowest_empty_state_percent": {"Rh 4d": 48, "Cu 3d": 30, "F 2p": 16, "the rest": 6}}, "ground_state": {"method": "r²SCAN+U", "program": "our DFT code", "energy_above_hull_meV_per_atom": 0, "magnetic_order": "antiferromagnetic"}, "notes_on_the_results": {"notes": ["The highest energy at which Cs 5p holds most of the states is −6.78 eV, with no empty range between that and the next filled states.", "The remaining notes are on the crystal's structure and ground state.", "The electrons with a U may settle in several states, and this is the lowest that a search found in this cell."]}, "run_times": {"this_property": ["Our DFT code, r²SCAN+U single point with density of states (18 atoms, 5×5×5 k-mesh, 11×11×11 k-mesh for the density of states, spin-polarised): 3.8 min on 16 vCPUs (Intel Xeon)."]}}